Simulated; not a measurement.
{"formula": "Fe2MoAl", "space_group": "P4/mmm", "property": "plasma frequency and Fermi velocity", "method": {"name": "r²SCAN", "program": "The DFT code and BoltzTraP2 26.3.1", "known_error": "In our tests on 28 metals, its plasma frequencies missed the measured ones by 13% in the median and were mostly too high, most of all in the magnets Fe and FeSn, at 1.7 and 2.6 times the measured."}, "notes": ["BoltzTraP2 interpolated the bands from 1128 irreducible k-points. The sums over the Fermi surface are at 300 K, without spin–orbit coupling, averaged over magnetic domains. The plasma frequency is Drude's, unscreened. All electrons are taken to have one mean free path λ, which isn't calculated. Correlations that make electrons heavier are left out.", "These are the figures of the magnetic order that is given, and can change much with that order.", "The remaining notes are on the crystal's structure and ground state.", "r²SCAN puts the magnetic metals Cr, Fe and Co too low in energy beside many of their compounds, so one that has been made can seem unstable, most of all where that element is among its competing phases.", "r²SCAN can give a metal moments that are too large, or that the real one lacks, and can choose the wrong order."], "caution": "The crystal's structure or ground state is in some doubt; see the notes after the results.", "structure": {"cell": {"a": 3.017, "c": 5.802}, "sites": [["Fe", "2g", 0, 0, 0.2519], ["Mo", "1c", 0.5, 0.5, 0], ["Al", "1d", 0.5, 0.5, 0.5]], "relaxed_in": "r²SCAN", "starting_structure": "a calculated one from the Alexandria database"}, "values": {"plasma_frequency_eV": 2.48, "rms_fermi_velocity_1e5_m_per_s": 2.17, "resistivity_times_mean_free_path_1e-16_ohm_m2": 18.9, "lowest_plasma_frequency_eV": 2.27, "highest_plasma_frequency_eV": 2.58, "resistivity_times_mean_free_path_along_best_axis_1e-16_ohm_m2": 18.5, "resistivity_times_mean_free_path_along_worst_axis_1e-16_ohm_m2": 19.8}, "ground_state": {"method": "r²SCAN", "program": "dft", "energy_above_hull_meV_per_atom": 174, "magnetic_order": "antiferromagnetic"}, "notes_on_the_results": {"notes": ["The plasma frequency is 2.58 eV in the ab plane and 2.27 along c, with a root mean square of 2.48. On their own k-mesh, these sums have 0.66 states per eV and atom at the Fermi level.", "The resistivity times λ is 18.5 × 10⁻¹⁶ Ω m² in the ab plane and 19.8 along c, with a harmonic mean of 18.9.", "The remaining notes are on the crystal's structure and ground state.", "Another structure of this formula, one from the Materials Project in space group Fm-3m, lies 75 meV per atom below the crystal.", "In its magnetic order, a distortion strains the crystal by up to 1.5%, which is averaged out in the structure that is given."]}, "run_times": {"this_property": ["r²SCAN single point with band energies, 9 runs (16 atoms, 1,024 k-points, spin-polarised): from 33 s (bands at 69 k-points) to 2.5 min (bands at 434 k-points) on 16 vCPUs, summing to 14 min.", "BoltzTraP2, band interpolation and Boltzmann transport, 4 runs (16 atoms, 18 bands): from 7 s (179 irreducible k-points) to 11 s (1,128 irreducible k-points) on 4 vCPUs, summing to 33 s.", "Together these used 3.6 vCPU-hours."]}}